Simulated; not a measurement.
{"formula": "PrAsTe", "space_group": "Pnma", "property": "Bader charges", "method": {"name": "r²SCAN+rVV10, with Bader's analysis of the density", "program": "our DFT code", "known_error": "In our tests on ten compounds of lanthanides with 4f in the core, our DFT code's charge on the lanthanide was 0.03 to 0.08 e higher than VASP's, and no other element's differed by more."}, "notes": ["A Bader charge is not an oxidation state: in a salt it's usually smaller, and in an alloy it also counts how the atoms share the space.", "Our own script averages the atoms' charges, and gives any maximum of the density on a bond between two like atoms of a non-metal or metalloid to those atoms.", "The values leave out spin–orbit coupling.", "The remaining notes are on the crystal's structure and ground state.", "Pr is calculated as trivalent, with its 4f electrons held in the core, so their moment and levels are left out. Its PAW file is pslibrary's, regenerated with an added f projector that was set by agreement with VASP.", "Without spin–orbit coupling, a narrow gap in r²SCAN+rVV10 of a compound of Sb, Te, Hg or Tl can be too wide as well as too narrow.", "The ground state's values with spin–orbit coupling are our DFT code's without it, plus the changes that VASP finds in r²SCAN, since our DFT code can't add it with our PAW files that hold 4f electrons in the core."], "caution": "The crystal's structure or ground state is in some doubt; see the notes after the results.", "structure": {"cell": {"a": 7.792, "b": 4.141, "c": 10.254}, "sites": [["Pr", "4c", 0.2258, 0.25, 0.1579], ["As", "4c", 0.0908, 0.25, 0.4617], ["Te", "4c", 0.0904, 0.25, 0.8516]], "relaxed_in": "r²SCAN+rVV10", "starting_structure": "a measured one from the Crystallography Open Database"}, "values": {"mean_charges_e": {"Pr": 1.68, "As": -0.61, "Te": -1.07}, "mean_basin_volumes_Å3": {"Pr": 20.6, "As": 25.8, "Te": 36.4}}, "ground_state": {"method": "r²SCAN+rVV10", "program": "our DFT code", "energy_above_hull_meV_per_atom": 0, "magnetic_order_without_4f_moments": "none"}, "notes_on_the_results": {"notes": ["The remaining notes are on the crystal's structure and ground state.", "Learned potentials relaxed some other structures of this formula and put them higher, and DFT didn't calculate them, so one may still be lower.", "The ground state's band edges weren't searched for again with spin–orbit coupling, so its gap with that may be too wide."]}, "run_times": {"this_property": ["Our DFT code, r²SCAN+rVV10 single point with Bader charges (12 atoms, 120 k-points): 43 s on 4 vCPUs (AMD EPYC)."]}}